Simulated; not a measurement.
{"formula": "Cu2Sb", "space_group": "P4/nmm", "property": "relaxed structure and ground state", "method": {"name": "PBE", "program": "dft", "in_general": "The crystal is relaxed with density functional theory in a plane-wave PAW code, using PBE, a GGA functional, with spin. DFT starts from a learned potential's guess (PET-MAD or PET-OMat) where that lies near the starting structure, and from the starting structure too where the guess goes far. A few collinear magnetic orders are tried wherever a moment survives, and the relaxation keeps the starting symmetry unless such an order lowers it. All this is at 0 K, for perfectly ordered crystals, without zero-point energy, spin–orbit coupling, a Hubbard U or long-range dispersion forces."}, "values": {"volume_Å3_per_atom": 16.66, "density_g_per_cm3": 8.27, "formation_energy_eV_per_atom": 0.025, "band_gap_eV": 0.0, "magnetic_order": "none"}, "structure": {"origin_choice": 2, "cell": {"a": 4.038, "c": 6.13}, "sites": [["Cu", "2a", 0.75, 0.25, 0], ["Cu", "2c", 0.25, 0.25, 0.2643], ["Sb", "2c", 0.25, 0.25, 0.6993]], "relaxed_in": "PBE", "starting_structure": "a measured one from the Crystallography Open Database", "before_relaxation": {"space_group": "P4/nmm", "origin_choice": 2, "cell": {"a": 4.001, "c": 6.104}, "sites": [["Cu", "2a", 0.75, 0.25, 0], ["Cu", "2c", 0.25, 0.25, 0.27], ["Sb", "2c", 0.25, 0.25, 0.7]]}}, "measured": ["Measured at an unlisted temperature: a = 4.001 Å and c = 6.104 Å (Zeitschrift für Kristallographie 171, 23, 1985; COD 9008317). The relaxed volume is 2.3% larger. In the measured cell, the relaxed fractional coordinates put every atom within 0.04 Å of its measured place."], "notes_on_the_results": {"notes": ["Relaxed Cu₂Sb: space group P4/nmm, 6 atoms in the primitive cell, 16.66 Å³ per atom, 8.27 g/cm³", "Neighbours: Cu1 has 8 Cu (4 at 2.59 and 4 at 2.86 Å) and 4 Sb at 2.73 Å [cuboctahedron]. Cu2 has 4 Cu at 2.59 Å and 5 Sb (1 at 2.67 and 4 at 2.86 Å). Sb has 9 Cu (1 at 2.67, 4 at 2.73 and 4 at 2.86 Å). The shortest Sb–Sb distance is 3.76 Å.", "Formation energy: 0.025 eV per atom, from fcc Cu (space group Fm-3m) and rhombohedral Sb (space group R-3m).", "Magnetism: no moments. No lower state came from starting with parallel spins.", "Band gap (PBE): none, so it is a metal. The density of states at the Fermi level, averaged over about 0.1 eV, is 0.31 per eV per atom."]}, "run_times": {"this_calculation": ["PBE single point, 5 runs (6 atoms): from 5 s (96 k-points, spin-polarised) to 8 s (864 k-points) on 4 vCPUs (AMD EPYC), summing to 30 s.", "PBE relaxation, 2 runs (6 atoms): 8 s (384 k-points, 5 steps) and 11 s (864 k-points, 4 steps) on 4 vCPUs (AMD EPYC).", "PBE single point with band energies (6 atoms, 490 k-points, bands at 209 k-points): 8 s on 4 vCPUs (AMD EPYC).", "Together these used 3.8 vCPU-minutes."]}}